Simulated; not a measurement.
{"formula": "VMnP", "space_group": "Pnma", "property": "magnetocrystalline anisotropy and orbital moments", "method": {"name": "r²SCAN with spin–orbit coupling, in the projected form, by second variation, summed by tetrahedra, without the spins' canting", "program": "dft", "known_error": "On 20 ferromagnetic metals in our tests, given their measured structures and orders, it had the measured easy direction for 16 and the anisotropy constant within a factor of two for 10, but another order can reverse its sign. r²SCAN has no unique form for spins that can tilt. On 60 random magnets with small cells, in the DFT code but with smearing, older PAW data and coarser k-meshes, the spin–orbit part in its multicollinear form, which we trust less, differed from the projected form's by a median of 21%, and had the other sign for 6."}, "notes": ["The anisotropy is for 0 K, and includes the dipolar energy. We haven't tested the orbital moments against measurements.", "The remaining notes are on the crystal's structure and ground state.", "r²SCAN can give a metal moments that are too large, or that the real one lacks, and can choose the wrong order."], "structure": {"cell": {"a": 5.968, "b": 3.367, "c": 7.138}, "sites": [["V", "4c", 0.0355, 0.25, 0.1641], ["Mn", "4c", 0.1417, 0.25, 0.5618], ["P", "4c", 0.2584, 0.25, 0.8649]], "relaxed_in": "r²SCAN", "starting_structure": "a calculated one from the Open Quantum Materials Database"}, "values": {"anisotropy_constant_MJ_per_m3": 0.03, "anisotropy_energy_meV_per_magnetic_atom": 0.0067, "easy_axis": "b", "hard_axis": "a", "direction_is_clear_of_the_k_point_error": true, "orbital_moments_μB": {"spins along b": {"V": -0.001, "Mn": 0.018}, "spins along c": {"V": 0.005, "Mn": 0.02}}}, "ground_state": {"method": "r²SCAN", "program": "dft", "energy_above_hull_meV_per_atom": 0, "magnetic_order": "antiferromagnetic"}, "notes_on_the_results": {"notes": ["In the calculated order, spins are parallel out to 3.37 Å, and opposed in all of the Mn–Mn pairs at 4.02 Å and in all at 4.15 Å. The real crystal's pattern can be another.", "Spin–orbit coupling is added to the collinear state by second variation. In r²SCAN the spin moments within atomic spheres are V ±0.09, Mn ±2.22 μB.", "The easiest direction is b. Spins along c cost 0.0067 meV per magnetic atom more, and along a, the hardest, 0.0237. The barrier between the first two is K = 0.0299 MJ/m³, to within about 0.0050 from the k-points and how they are summed.", "In meV per magnetic atom, the energy along c less that along b is made of −0.052 from spin–orbit coupling in second variation with smearing, −0.002 from removing the smearing and +0.061 from the dipolar fields between the atoms (without a sample's shape). Half the change in each element's spin–orbit energy is V +0.004, Mn −0.056, P +0.002. That splits what two elements cause together equally between them, and would add up to the first part if second order were exact.", "Orbital moments are means over a site's atoms, projected on orthogonalised (Löwdin) atomic orbitals, in second variation, and positive where parallel to the atom's spin.", "The dipolar part is summed over the spin density of the run without spin–orbit coupling. It leaves out each atom's field on itself, taking an atom to be all the points that lie nearest to it.", "In its projected form, r²SCAN sees the spin density only along the direction that is being tested, so a tilt of the spins away from that direction has no exchange field. Symmetry lets the spins cant when they lie along some of these directions. The projected form leaves out the energy of that canting, which can exceed the whole anisotropy, and reverse its sign.", "The finest k-mesh has 2,816 points. The directions' energies are summed on it by tetrahedra, which have no smearing but converge more slowly with the k-mesh. The density, the spin and orbital moments and the elements' shares have a Gaussian smearing of 0.1 eV. The PAW data and the cutoff, of 528 eV, are the defaults of the DFT code."]}, "run_times": {"this_property": ["r²SCAN single point (12 atoms, 352 k-points, spin-polarised): 27 s on 8 vCPUs (Intel Xeon).", "NumPy and SciPy, dipolar sum over the spin density: 4 s on 8 vCPUs (Intel Xeon).", "r²SCAN single point with force-theorem magnetic anisotropy, continued from the converged state (12 atoms, 352 k-points, 2,816-point k-mesh for the non-self-consistent bands, spin-polarised): 5.5 min on 8 vCPUs (Intel Xeon).", "Together these used 48 vCPU-minutes."]}}